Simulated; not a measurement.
{"formula": "MgPtNpO6", "space_group": "P-31c", "property": "magnetic ground state among collinear orders", "method": {"name": "r²SCAN", "program": "dft", "known_error": "On compounds of Ce, Yb and the actinides in our tests, it told rightly whether a magnet has a net moment or is an antiferromagnet in 29 of 41, and gave moments to 30 of 43 that have no magnetic order."}, "notes": ["The moments are spins alone, and a site's is that within a sphere whose radius is about 0.4 of its atom's shortest bond.", "The values with spin–orbit coupling rest on a further run, with no atom moved and the spins started along c. All the others leave it out. A small change in an actinide's spin doesn't show that the coupling matters little.", "A partly filled 5f shell has several states in r²SCAN, and a calculation can end in one that is up to 0.1 eV per atom above the lowest, with another gap and another ranking of the magnetic orders.", "The moments on neptunium are the spins alone, without the orbital moment, which opposes the spin and is usually as large or larger. The real moments on neptunium, and their order, may be quite different, or they may vanish.", "This is the lowest state found from seven collinear starts.", "r²SCAN puts the filled 5f levels of neptunium too high and the empty ones too low, so the real gap may be much wider than r²SCAN's, as it was by 1.5 to 2 eV in our tests of three dioxides.", "With spin–orbit coupling a gap in r²SCAN is usually too narrow, so it needn't be nearer the real one than the gap without."], "caution": "Some of these results are doubtful; see the notes after them.", "structure": {"cell": {"a": 5.192, "c": 9.214}, "sites": [["Mg", "2b", 0, 0, 0], ["Pt", "2c", "1/3", "2/3", 0.25], ["Np", "2d", "2/3", "1/3", 0.25], ["O", "12i", 0.0093, 0.3424, 0.1296]], "relaxed_in": "r²SCAN", "starting_structure": "a calculated one from the Alexandria database"}, "values": {"magnetic_order": "ferromagnetic", "kind_of_order_is_decided_in_this_method": false, "net_moment_μB_per_formula_unit": 1.0, "magnetisation_T": 0.11, "site_moments_μB": {"Np": 1.05, "O": -0.05}, "with_spin_orbit": {"sizes_of_spin_moments_μB": {"Np": 0.96}, "net_spin_moment_μB_per_formula_unit": 0.94}, "without_it_on_the_same_k_points": {"sizes_of_spin_moments_μB": {"Np": 1.05}, "net_spin_moment_μB_per_formula_unit": 1.0}}, "ground_state": {"method": "r²SCAN", "program": "dft", "energy_above_hull_meV_per_atom": 41}, "notes_on_the_results": {"notes": ["The lowest orders that were compared lie within 1 meV per magnetic atom of each other, so in this method the crystal would order only below about 10 K, if at all, unless other pairs of spins couple more strongly.", "The magnetic order is undecided, since the lowest states are too close to rank with confidence. One of them has opposed spins and no net moment, and the values are for another."]}}